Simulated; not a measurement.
{"title": "Ga(CH₃)₃(g) → Ga(CH₃)₂* + CH₃*, at the two atoms of one dimer (bare Si and bare Si) on otherwise H-covered Si(001)-2×1", "sort": "dissociative adsorption", "process": "epitaxy on Si from the vapour, or its doping, pretreatment or contamination", "equation": "Ga(CH₃)₃(g) → Ga(CH₃)₂* + CH₃*", "surface": "H-covered Si(001)-2×1: rows of dimers, eight to a cell. Each dangling bond bears H, except at the reacting site. The site is the two atoms of one dimer (Si and Si), which are bare. What it costs to uncover a site isn't counted. In the equation, * marks a group on the surface.", "molecules": ["trimethylgallium"], "series": [{"series": "dissociative adsorption, as the reaction changes (crystal: Si; face: (001)-2×1; cover of the other sites: H; at the two atoms of one dimer (bare Si and bare Si))", "what_changes": "the reaction", "here": "Ga(CH₃)₃(g) → Ga(CH₃)₂* + CH₃*"}, {"series": "dissociative adsorption, as the crystal changes (reaction: Ga(CH₃)₃(g) → Ga(CH₃)₂* + CH₃*; face: (001)-2×1; cover of the other sites: H; site: the two atoms of one dimer)", "what_changes": "the crystal", "here": "Si, at the two atoms of one dimer (bare Si and bare Si)"}, {"series": "dissociative adsorption, as the face changes (reaction: Ga(CH₃)₃(g) → Ga(CH₃)₂* + CH₃*; crystal: Si; cover of the other sites: H)", "what_changes": "the face", "here": "(001)-2×1, at the two atoms of one dimer (bare Si and bare Si)"}, {"series": "dissociative adsorption, as the cover of the other sites changes (reaction: Ga(CH₃)₃(g) → Ga(CH₃)₂* + CH₃*; crystal: Si; face: (001)-2×1; at the two atoms of one dimer (bare Si and bare Si))", "what_changes": "the cover of the other sites", "here": "H"}, {"series": "dissociative adsorption, as the site changes (reaction: Ga(CH₃)₃(g) → Ga(CH₃)₂* + CH₃*; crystal: Si; face: (001)-2×1; cover of the other sites: H)", "what_changes": "the site", "here": "at the two atoms of one dimer (bare Si and bare Si)"}, {"series": "dissociative adsorption, as the site's atoms change (reaction: Ga(CH₃)₃(g) → Ga(CH₃)₂* + CH₃*; crystal: Si; face: (001)-2×1; cover of the other sites: H; site: the two atoms of one dimer)", "what_changes": "the site's atoms", "here": "at the two atoms of one dimer (bare Si and bare Si)"}], "method": {"slab": "The slab has 7 atomic layers, and was built at the bulk's r²SCAN+rVV10 lattice constants. Its lowest two layers are held, as is the underside's ending of H. The top's reconstruction and cover were chosen, and weren't tested against others. For this record DFT relaxed all but the 64 held atoms of the slab's 158 (Si₁₁₂H₄₆), in a periodic cell of 15.37 by 15.37 Å at 90° (2.36 nm²) that is 27.5 Å high.", "dft": "Plane-wave PAW DFT in our DFT code, with a cutoff of 510 eV (around which the plane waves fade out), the single k-point (0.25, 0.25), Gaussian smearing of 0.02 eV and a dipole correction. Each gas is one molecule in a box, at the same cutoff. Structures were converged on r²SCAN+rVV10's own forces, to 0.03 eV/Å unless a doubt says otherwise, by our optimiser, in which a learned potential only chooses the next point. Each energy is then a single point with a search for lower electronic states, magnetic ones included. The values in HSE06-D3(BJ), rev-vdW-DF2 and RPBE are such single points on r²SCAN+rVV10's structures, and not those methods' own minima or saddles. RPBE has no dispersion term, so can put a state that dispersion binds, as it does a large adsorbed molecule, far too high.", "search": "Paths were searched with the potential PET-MAD (PET-MAD-S 1.6, learned from r²SCAN without spin), with D3(BJ) added. From 2 choices of reacting atoms it relaxed 80 poses with the bonds half made, tried to climb from 8 of them to saddles, and drove the bonds from 10 other starts, and found 10 paths, repeats included. One of the lowest paths was then tried in DFT. A lower path, or another reaction altogether, may exist. Any barrier between the gas and the path's start wasn't searched for in DFT.", "clusters": "A value “on a cluster” is the slab's in HSE06-D3(BJ), plus the named method's less HSE06-D3(BJ)'s on C3H21GaSi9, which is cut from each structure around the reacting atoms, with H on its 12 cut bonds. A gas is its own cluster. Those runs are our DFT code's, all-electron and scalar-relativistic, with the functionals in x2c-TZVPPall with added diffuse functions, and with no counterpoise correction. Whatever the cluster leaves out, such as most of a molecule's binding by dispersion, stays the hybrid's. As a test of the cut, the change from r²SCAN+rVV10 to HSE06-D3(BJ) in the reaction energy differs by 0.04 eV between cluster and slab, or 1% of that value.", "zero_point_terms": "They are harmonic, from the vibrations of 19 atoms at and around the reacting bonds, with all the others held. Each is for r²SCAN+rVV10's own states, and needn't suit a method whose value is between others."}, "known_errors": ["This sort of step missed our check against measurements. Against 3 measured activation energies of hydrides' and HCl's sticking on Si(001) and Ge(001), with zero-point terms added and the lowest of our mechanisms for each, r²SCAN+rVV10 was off by 0.33 eV on average (98% of their mean size), and too low in each. On the same structures the error was 0.26 eV (77%) in HSE06-D3(BJ), 0.21 eV (62%) in rev-vdW-DF2, 0.19 eV (57%) in RPBE. An apparent activation energy of sticking is only a rough measure of the saddle's energy from the gas.", "In 94 random steps of this kind, a second search with two to four times the tries found a path more than 0.1 eV lower, or one with no barrier, in 6, where barriers averaged 1.0 eV. Six slower ones hadn't ended, and neither search can find a mechanism that wasn't among its routes.", "On our structures, mostly of non-metals, VASP's single points repeated 133 of r²SCAN+rVV10's barriers to 0.008 eV on average (1% of their mean size), and 159 reaction energies to 0.012 eV (1%). A finer k-mesh moved such values by under 0.01 eV on average (under 1%), and by 0.17 eV at most.", "Energies are electronic ones, extrapolated to no smearing, with no zero-point, thermal or entropy terms and no spin–orbit coupling. They hold for this slab and coverage, and the slab's size wasn't varied for this case."], "reacting_bonds": {"site_and_mechanism": "Ga(CH₃)₂ goes to a surface Si atom and CH₃ to the other", "bonds_to_form": ["Ga159–Si12", "C160–Si11"], "bonds_to_break": ["Ga159–C160"]}, "outcome": "No barrier was found along this path. DFT followed it downhill to the reacted state. It starts 0.37 eV below the reactants apart, with the gas's nearest atom 2.7 Å from one of the surface's.", "values": [{"quantity": "barrier from the path's start to its end", "definition": "No saddle was found, in r²SCAN+rVV10. The other methods didn't test that.", "eV": {"r²SCAN+rVV10": 0.0}}, {"quantity": "reaction energy", "definition": "The energy of the path's end less that of the reactants apart. It's negative where the step releases energy. The product is the minimum in which this path ends, and may not be the lowest.", "eV": {"r²SCAN+rVV10": -2.93, "HSE06-D3(BJ)": -3.06, "rev-vdW-DF2": -2.73, "RPBE": -2.05, "ωB97M-V on a cluster": -3.0}, "agreement": "The slab's 3 methods with dispersion agree on the sign, and span 0.33 eV, or 11% of r²SCAN+rVV10's value. RPBE, without dispersion, has the same sign as r²SCAN+rVV10.", "zero_point_term_to_add_eV": {"r²SCAN+rVV10": 0.08}}], "notes": ["HSE06-D3(BJ)'s values, and those on a cluster that build on them, are less sure, since the program warned of the surface before the step (dispersion reference change)."], "states": {"about": "All of these are r²SCAN+rVV10's, unless a key names another method. An atom's number is its place in the cell, and a bonded neighbour is any atom within about 1.3 times the sum of the covalent radii, which at a saddle can be a mere contact. Energies count from the surface before the step, with any arriving gas far away. Bader's charges are left out where their basins were doubtful, and on a slab with covalent bonds between like atoms, where their signs can mislead. Löwdin's are on another scale, and are too positive by the electrons that their orbitals miss, as their mean shows. A slab's gap and edges are those of the whole thin slab at its k-points, surface states and underside included, so they aren't the material's own. Those points omit Γ, so they can overstate even the slab's gap, and serve only to compare states. Where a molecule has no bound empty level, its LUMO is a state of its box. The dipole is the whole cell's, and is positive where its positive end is on top.", "in_order": [{"state": "the surface before the step", "is": "a minimum", "bonded_neighbours_Å": {"Si11": "Si12 2.30, Si23 2.38, Si27 2.38", "Si12": "Si11 2.30, Si28 2.33, Si24 2.33"}, "loewdin_charges_e": {"Si11": -0.14, "Si12": 0.22, "mean of all atoms": 0.04}, "gap_eV": {"r²SCAN+rVV10": 1.17, "HSE06-D3(BJ)": 1.56}, "band_edges_from_the_vacuum_eV": {"r²SCAN+rVV10": {"highest_filled": -5.15, "lowest_empty": -3.97}, "HSE06-D3(BJ)": {"highest_filled": -5.33, "lowest_empty": -3.77}}, "dipole_e_Å": 0.14}, {"state": "the arriving gas", "is": "a molecule of GaC₃H₉", "lengths_Å": {"Ga159–C160": 1.96}, "bonded_neighbours_Å": {"Ga159": "C164 1.96, C160 1.96, C168 1.96", "C160": "H162 1.09, H163 1.09, H161 1.09, Ga159 1.96"}, "loewdin_charges_e": {"Ga159": 0.96, "C160": -0.8, "mean of all atoms": 0.03}, "homo_lumo_gap_eV": {"r²SCAN+rVV10": 5.45, "HSE06-D3(BJ)": 6.18}}, {"state": "the path's start", "is": "no minimum, but the point from which DFT's free relaxation began, as the potential's search placed it", "energy_eV": -0.37, "lengths_Å": {"Ga159–Si12": 3.68, "C160–Si11": 4.08, "Ga159–C160": 1.98}}, {"state": "the path's end", "is": "a minimum", "energy_eV": -2.93, "lengths_Å": {"Ga159–Si12": 2.4, "C160–Si11": 1.89, "Ga159–C160": 4.08}, "bonded_neighbours_Å": {"Si11": "C160 1.89, Si27 2.36, Si23 2.36, Si12 2.42", "Si12": "Si24 2.35, Si28 2.37, Si11 2.42, Ga159 2.40", "Ga159": "C168 1.96, C164 1.96, Si12 2.40", "C160": "H161 1.09, H163 1.09, H162 1.09, Si11 1.89"}, "loewdin_charges_e": {"Si11": 0.38, "Si12": -0.08, "Ga159": 0.68, "C160": -0.72, "mean of all atoms": 0.04}, "gap_eV": {"r²SCAN+rVV10": 1.97, "HSE06-D3(BJ)": 2.42}, "dipole_e_Å": 0.47}]}, "structures": {"about": "Positions in Å of the reacting groups and the atoms that hold them, with the vacuum along +z. The slab is periodic in its plane, so two bonded atoms may be printed a cell apart. The minima and saddles are r²SCAN+rVV10's.", "the path's start": "Si11 8.73 7.69 14.55; Si12 10.93 7.69 15.23; Si23 7.78 5.71 13.77; Si24 11.41 5.81 13.83; Si27 7.78 9.66 13.77; Si28 11.41 9.57 13.83; Ga159 9.45 7.77 18.60; C160 7.49 7.57 18.43; H161 7.13 7.54 19.47; H162 6.99 8.40 17.94; H163 7.17 6.63 17.97; C164 10.15 9.59 18.82; H165 9.98 9.86 19.87; H166 11.22 9.68 18.63; H167 9.61 10.33 18.22; C168 10.48 6.19 19.13; H169 10.95 5.69 18.28; H170 11.27 6.46 19.83; H171 9.82 5.46 19.61", "the path's end": "Si11 8.41 7.69 15.02; Si12 10.83 7.67 15.02; Si23 7.81 5.78 13.77; Si24 11.42 5.78 13.76; Si27 7.81 9.60 13.77; Si28 11.42 9.59 13.77; Ga159 11.76 7.73 17.23; C160 7.71 7.69 16.77; H161 8.05 8.56 17.33; H162 6.61 7.70 16.75; H163 8.02 6.79 17.31; C164 11.19 9.11 18.49; H165 10.96 8.67 19.46; H166 12.02 9.81 18.65; H167 10.33 9.68 18.14; C168 13.08 6.38 17.76; H169 13.62 5.97 16.90; H170 13.80 6.78 18.47; H171 12.55 5.55 18.24"}, "run_times": ["relaxations with the learned potential PET-MAD and D3(BJ) (158 atoms): 36 s on 8 vCPUs (Intel Xeon).", "search for the step's paths with the learned potential PET-MAD and D3(BJ) (171 atoms): 1,272 s on 16 vCPUs (AMD EPYC).", "r²SCAN+rVV10 relaxation in our DFT code, with the learned potential PET-MAD choosing the steps (158 atoms): 67 s on 16 vCPUs (AMD EPYC).", "r²SCAN+rVV10 single point in our DFT code, with a search for lower electronic states, 3 runs (158 to 171 atoms): 171 to 230 s each on 16 vCPUs (AMD EPYC).", "r²SCAN+rVV10 relaxation of a molecule in our DFT code, with the learned potential PET-MAD choosing the steps (13 atoms): 19 s on 8 vCPUs (AMD EPYC).", "r²SCAN+rVV10 single point of a molecule in our DFT code, with a search for lower electronic states (13 atoms): 30 s on 8 vCPUs (AMD EPYC).", "r²SCAN+rVV10 search for saddles and their ends in our DFT code, with the learned potential PET-MAD choosing the steps (171 atoms): 753 s on 16 vCPUs (Intel Xeon).", "rev-vdW-DF2 single point of a molecule in our DFT code, with a search for lower electronic states (13 atoms): 15 s on 8 vCPUs (AMD EPYC).", "RPBE single point of a molecule in our DFT code, with a search for lower electronic states (13 atoms): 14 s on 8 vCPUs (AMD EPYC).", "HSE06-D3(BJ) single point of a molecule in our DFT code, with a search for lower electronic states (13 atoms): 25 s on 8 vCPUs (AMD EPYC).", "rev-vdW-DF2 single point in our DFT code, with a search for lower electronic states, 2 runs (158 to 171 atoms): 67 to 103 s each on 16 vCPUs (AMD EPYC).", "RPBE single point in our DFT code, with a search for lower electronic states, 2 runs (158 to 171 atoms): 57 to 102 s each on 16 vCPUs (AMD EPYC).", "HSE06-D3(BJ) single point in our DFT code, with a search for lower electronic states, 2 runs (158 to 171 atoms): 22 to 26 s each on one H200.", "r²SCAN+rVV10 force constants by finite differences in our DFT code, 2 runs (158 to 171 atoms): 352 to 2,307 s each on 16 vCPUs (AMD EPYC).", "r²SCAN+rVV10 force constants by finite differences in our DFT code (13 atoms): 217 s on 8 vCPUs (AMD EPYC).", "single points of a molecule or a capped cluster in HSE06-D3(BJ), ωB97M-V, r²SCAN+rVV10, in a triple-zeta basis, in our DFT code, 3 runs (13 to 34 atoms): 9 to 67 s each on 8 vCPUs (AMD EPYC)."]}